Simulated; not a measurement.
{"formula": "Rb2Pd3US6", "space_group": "Fmmm", "property": "lattice thermal conductivity", "of": {"temperature_K": 300}, "method": {"name": "harmonic phonons by finite displacements in r²SCAN", "program": "The DFT code for the forces and phonopy 4.13 for the interpolation, with our own scripts for the force constants and sums"}, "notes": ["Wavevectors q are in the reciprocal axes of the conventional cell.", "The vibrations are calculated without spin–orbit coupling, which can shift them with such heavy atoms.", "The remaining notes are on the crystal's structure and ground state.", "A partly filled 5f shell has several states in r²SCAN, and a calculation can end in one that is up to 0.1 eV per atom above the lowest, with another gap and another ranking of the magnetic orders.", "The ground state's moments on uranium are the spins alone, without the orbital moments that spin–orbit coupling brings. The real moments on uranium, and their order, may be quite different, or they may vanish.", "r²SCAN puts the filled 5f levels of uranium too high and the empty ones too low, so the real gap may be much wider than r²SCAN's.", "r²SCAN can choose the wrong magnetic order, or give one to a crystal that really has none."], "caution": "Some of these results are doubtful; see the notes after them.", "structure": {"cell": {"a": 9.806, "b": 14.679, "c": 16.954}, "sites": [["Rb", "8f", 0.25, 0.25, 0.25], ["Rb", "8h", 0, 0.2022, 0], ["Pd", "8g", 0.3235, 0, 0], ["Pd", "16n", 0.1613, 0, 0.1582], ["U", "8i", 0, 0, 0.3326], ["S", "16m", 0, 0.109, 0.2006], ["S", "32p", 0.1922, 0.1099, 0.3992]], "relaxed_in": "r²SCAN", "starting_structure": "a measured one from the Crystallography Open Database"}, "values": {"conductivity_W_per_m_K": null}, "ground_state": {"method": "r²SCAN", "program": "dft", "energy_above_hull_meV_per_atom": 0, "magnetic_order": "ferromagnetic", "kind_of_order_is_decided_in_this_method": false}, "notes_on_the_results": {"notes": ["No conductivity was calculated, since the Boltzmann equation needs every phonon to be real.", "Harmonic force constants are symmetric, but those from this crystal's frozen waves depart from that by up to 1.6 eV/Å², where under 0.01 is usual. So the waves' forces are unsound, perhaps because the electrons didn't keep one state as the atoms moved, and they don't show whether the crystal would distort. None of the spectrum's numbers counts as a value.", "With so small a gap the electrons are smeared by 0.15 eV, as a metal's are, which can put some of them across it.", "There are imaginary modes at 3 of the 5 wavevectors that were calculated. The lowest calculated mode is 317i cm⁻¹ at q = (1/2, 1/2, 1/2). It has 63% of its kinetic energy on S, 20% on U and 15% on Pd. S moves furthest.", "In a magnet with a gap, an imaginary mode of over half the spectrum's highest frequency may mean that the electrons' calculated state is itself unstable, or nearly so, to another order of charges or orbitals. Its size may then be far off, and it needn't show that the real crystal distorts.", "The remaining notes are on the crystal's structure and ground state.", "The magnetic order is undecided, since the lowest states are too close to rank with confidence."], "on_the_method": {"known_error": "This calculation's forces are unsound, so the errors that the method had in our tests don't apply to it."}}, "run_times": {"this_property": ["r²SCAN single point, 85 runs (spin-polarised): from 2.0 min (24 atoms, 128 k-points) to 2.6 h (48 atoms, 64 k-points) on 16 vCPUs (AMD EPYC), summing to 91 h.", "r²SCAN single point, 7 runs (48 atoms, 64 k-points, spin-polarised): 81 min to 2.9 h each on 32 vCPUs (Intel Xeon), summing to 14 h.", "r²SCAN single point, with its SCF unconverged, 34 runs (48 atoms, 64 k-points, spin-polarised): 69 min to 3.0 h each on 16 vCPUs (AMD EPYC), summing to 60 h.", "phonopy, phonon spectrum and thermal properties from given force constants (24 atoms): 2 s on 4 vCPUs (AMD EPYC).", "phonopy, phonon density of states from given force constants (24 atoms): 2 s on 4 vCPUs (AMD EPYC).", "Together these used 2859 vCPU-hours."]}}